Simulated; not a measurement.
{"formula": "Pd5Sn3", "space_group": "Cmmm", "property": "orbital make-up of the electronic states", "method": {"name": "r²SCAN, with Löwdin's projections of the states", "program": "our DFT code", "known_error": "In our tests on 61 crystals, our DFT code and VASP agreed within 0.05 eV on a centre and 1 point on a share nine times in ten, but another choice of orbitals often changes a share by 10 to 60% of itself, and typically moves a centre by 0.1 eV, or by 0.3 for an early metal's d and 0.7 for a metal's p."}, "notes": ["Our DFT code projects the states on free atoms' orbitals, made orthogonal by Löwdin's method, and our own script averages over energy, so counts and shares are approximate.", "A shell's centre is the mean energy of the middle 80% of its filled states, over all its element's atoms, and its marks are the means around their 10% and 90% points. Its count includes its share of the bonds, so a formally empty shell has one too.", "Energies are from the Fermi level, and states are counted down to −12 eV, or −17 for Sn 5s and Sn 5p. A shell may have gaps between its marks, so its centre is a mean and needn't be a level. Weight in a distant band can pull a mark far out, and the centre too.", "Densities of states are of both spins, and are converged to about 5%, except beside narrow peaks and in dips. Those at the Fermi level are averaged over about 0.1 eV, so beside a steep edge they take in its tail.", "The rest of the states lies in shells that aren't named, such as most elements' outer s, or in no orbital, as between the atoms. Most metals' empty p shells aren't projected on, so their neighbours' counts and shares take in part of that weight.", "These states are calculated without spin–orbit coupling, which would split Sn 5p."], "caution": "The crystal's structure or ground state is in some doubt; see the notes after the results.", "values": {"filled_shells": {"Pd 4d": {"electrons_per_atom": 9.4, "centre_eV": -3.28, "lower_mark_eV": -5.1, "upper_mark_eV": -1.6}, "Sn 5s": {"electrons_per_atom": 1.4, "centre_eV": -8.13, "lower_mark_eV": -10.2, "upper_mark_eV": -2.1}, "Sn 5p": {"electrons_per_atom": 2.6, "centre_eV": -4.04, "lower_mark_eV": -7.0, "upper_mark_eV": -0.7}}, "states_at_the_fermi_level_per_eV_per_atom": 0.36, "mean_states_per_eV_per_atom_in_ranges_from_the_fermi_level": {"−1.5 to 0 eV": 0.44, "−0.3 to 0 eV": 0.39, "0 to 0.3 eV": 0.38, "0 to 1.5 eV": 0.34}, "shares_at_the_fermi_level_percent": {"Pd 4d": 44, "Sn 5p": 36, "Sn 5s": 11, "the rest": 9}, "states_at_the_fermi_level_per_eV_per_atom_of_its_element": {"Pd 4d": 0.25, "Sn 5s": 0.11, "Sn 5p": 0.35}}, "structure": {"cell": {"a": 7.281, "b": 8.64, "c": 4.356}, "sites": [["Pd", "2a", 0, 0, 0], ["Pd", "4e", 0.25, 0.25, 0], ["Pd", "4h", 0.2964, 0, 0.5], ["Sn", "2b", 0.5, 0, 0], ["Sn", "4j", 0, 0.2024, 0.5]], "relaxed_in": "r²SCAN", "starting_structure": "a calculated one from the Alexandria database"}, "ground_state": {"method": "r²SCAN", "program": "our DFT code", "energy_above_hull_meV_per_atom": 65, "magnetic_order": "none"}, "notes_on_the_results": {"notes": ["Within 1.5 eV of the Fermi level the density of states, per eV and atom and averaged over about 0.1 eV, is highest (0.95) at the lower end of that range. Within 1.5 eV of the Fermi level it is lowest (0.23) at −1.15 eV.", "The remaining notes are on the crystal's structure and ground state.", "The crystal lies 65 meV per atom above another structure of this formula, one built by analogy with a form of Pd₅Pb₃, in space group C2/c."]}, "run_times": {"this_property": ["Our DFT code, r²SCAN single point with density of states (8 atoms, 392 k-points, 2,160-point k-mesh for the density of states): 35 s on 16 vCPUs (Intel Xeon)."]}}